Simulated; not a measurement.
{"formula": "Ca2MgGe2", "space_group": "P4/mbm", "property": "magnetic ordering temperature, exchange couplings and magnons", "method": {"name": "r²SCAN linear response, with a classical Monte Carlo", "program": "The DFT code and UppASD 6.0.2"}, "notes": ["The spins are turned slightly, with all the electrons free to relax, and the energy is mapped on E = −Σ J e·e over pairs of unit vectors, so a positive J favours parallel spins.", "The Curie–Weiss temperature is much rougher than an ordering temperature, and can have the wrong sign where couplings compete.", "A coupling's neighbours are the number of such pairs that an atom of its first site has, on average."], "caution": "Some of these results are doubtful; see the notes after them.", "structure": {"cell": {"a": 7.281, "c": 4.535}, "sites": [["Ca", "4g", 0.1718, 0.6718, 0], ["Mg", "2b", 0, 0, 0.5], ["Ge", "4h", 0.3762, 0.8762, 0.5]], "relaxed_in": "r²SCAN", "starting_structure": "a calculated one from the Alexandria database"}, "values": {"curie_temperature_K": null, "mean_field_temperature_K": 42, "curie_weiss_temperature_K": 42, "model_keeps_the_order": true, "magnon_bandwidth_meV": 204, "mean_spins_with_what_they_induce_μB": {"Ca": 0.15, "Mg": 0.11}, "chief_couplings": [{"pair": "Ca–Mg", "distance_Å": 3.52, "neighbours": 4, "J_meV": 0.9}, {"pair": "Ca–Mg", "distance_Å": 7.32, "neighbours": 4, "J_meV": 0.25}, {"pair": "Ca–Ca", "distance_Å": 3.54, "neighbours": 1, "J_meV": 0.13}, {"pair": "Ca–Ca", "distance_Å": 3.81, "neighbours": 4, "J_meV": 0.54}, {"pair": "Ca–Ca", "distance_Å": 4.54, "neighbours": 2, "J_meV": 0.52}, {"pair": "Ca–Ca", "distance_Å": 5.39, "neighbours": 2, "J_meV": 0.37}, {"pair": "Ca–Ca", "distance_Å": 5.93, "neighbours": 8, "J_meV": 0.24}, {"pair": "Mg–Mg", "distance_Å": 4.54, "neighbours": 2, "J_meV": 1.02}]}, "ground_state": {"method": "r²SCAN", "program": "dft", "energy_above_hull_meV_per_atom": 88, "magnetic_order": "ferromagnetic"}, "notes_on_the_results": {"notes": ["No d or f shell in it has a moment of over 0.25 μB, so the model takes the atoms with the largest moments for its spins. Such moments needn't act as rigid spins, so its temperatures may be far off.", "In this calculation it is a metal.", "All of one atom's couplings add up to: Ca +11.7, Mg +8.66 meV. The model fades them out between 12 and 24 Å, and each sum is of the faded ones, though the chief couplings are given whole.", "This order isn't quite stable in the model, but cooling it in UppASD finds nothing that is lower by a thousandth of its energy.", "In a classical Monte Carlo (UppASD) it orders at 32 K, against 42 K in mean field. In two directions or three the order has next to no stiffness against a slow twist, since its couplings are weak there, or cancel. The Monte Carlo's figure then rests on what little holds the order together, and on the shape of the sample that was simulated, so it isn't given as a value. Whether and where the real crystal orders would also depend on quantum fluctuations and on the anisotropy, which is left out.", "The magnons are from linear spin-wave theory without anisotropy, and some spins twist almost freely, at least in one direction, so no stiffness is given for the long waves. The higher magnons would be broadened by the electrons' spin flips. The model holds these small moments at a fixed size, so its magnons may be far off.", "The response is on a k-mesh of 432 points, with a smearing of 0.1 eV.", "A metal's distant couplings converge slowly. In our test on 142 metals of up to 16 atoms, by the force theorem, a k-mesh 1.5 times as fine, with the couplings faded out by 36 Å, changed the mean-field temperature by a median 1%. It changed those stiffnesses and magnon speeds that we would give as values by a median 3%, and one in ten by over 14%, and it reversed the order's stability against small turns in 9 of the metals.", "The remaining notes are on the crystal's structure and ground state.", "DFT often gives a metal weak moments that the real one lacks, so this one's may not be real."]}, "run_times": {"this_property": ["r²SCAN single point (10 atoms, 72 k-points, spin-polarised, light settings): 17 s on 4 vCPUs (Intel Xeon).", "r²SCAN single point with exchange couplings (10 atoms, 432 k-points, spin-polarised): 15 min on 16 vCPUs (Intel Xeon).", "UppASD, classical Heisenberg Monte Carlo temperature scan with the model's ground state and spin waves (6 spins and 4,326 couplings per cell, supercells of some thousands of spins): 4.8 min on 4 vCPUs (AMD EPYC).", "Together these used 4.2 vCPU-hours."]}}